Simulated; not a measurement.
{"formula": "Nd2Ni2In", "space_group": "P4/mbm", "property": "surface energy and work function", "of": {"face": "(1 1 0)", "termination": "half a plane of In, with Nd at 0.76 Å beneath it as cut"}, "method": {"name": "r²SCAN on a slab", "program": "our DFT code", "known_error": "In our r²SCAN tests, work functions were 0.2 eV too low on average and up to 0.7 (37 faces of 16 crystals), and five elements' mean surface energies within 21% of measurement; compounds' are untested."}, "notes": ["The slab has no spin, so any moment that Ni would take up at the face is left out.", "The surface stress is rough: in our test on one face of a metal, it went from 0.8 to 1.9 N/m with the mesh and the thickness.", "The cut leaves half of one plane on each side, and a face that ends in a whole plane can have very different values.", "The cut breaks 19.8 Nd–In (3.36 Å), 9.9 Nd–Nd (3.91 Å), 9.9 Nd–Ni (2.90 Å) and 9.9 Ni–In (3.01 Å) bonds per nm², for the two new faces together.", "The slab is bare and stoichiometric. A learned potential (PET-OMat) chose its cut and starting positions, from which r²SCAN relaxed it. A reconstruction may have been missed, and no other thickness was tried.", "The remaining notes are on the crystal's structure and ground state.", "A real form can lie above another if it is made at high pressure or temperature. DFT can also misrank two forms, as r²SCAN puts rutile above anatase, and hcp Co above bcc.", "Nd is calculated as trivalent, with its 4f electrons held in the core, so their moment and levels are left out. Its PAW file is pslibrary's, regenerated with an added f projector that was set by agreement with VASP."], "values": {"surface_energy_J_per_m2": 1.26, "work_function_eV": 3.56, "tensile_surface_stress_averaged_over_directions_N_per_m": 0.8, "outer_atoms_move_out_from_slab_middle_A": {"In": -0.18}}, "structure": {"cell": {"a": 7.509, "c": 3.814}, "sites": [["Nd", "4g", 0.1784, 0.6784, 0], ["Ni", "4h", 0.3844, 0.8844, 0.5], ["In", "2b", 0, 0, 0.5]], "relaxed_in": "r²SCAN", "starting_structure": "a calculated one from the Materials Project", "slab": {"atoms": 30, "thickness_A": 15.9, "surface_cell": {"a": 3.81, "b": 10.62, "gamma": 90.0}}}, "ground_state": {"method": "r²SCAN", "program": "our DFT code", "energy_above_hull_meV_per_atom": 25, "magnetic_order_without_4f_moments": "none"}, "notes_on_the_results": {"notes": ["Another cut of this face gives 1.18 J/m², as the mean of its two sides.", "Another cut of this face gives 1.23 J/m², as the mean of its two sides.", "The remaining notes are on the crystal's structure and ground state.", "The crystal lies 25 meV per atom above another structure of this formula, one built by analogy with a form of Sm₂Ni₂In, in space group Cmmm."]}, "run_times": {"this_property": ["The learned potential PET-OMat, first guess at the structure, which DFT may not use (10 atoms): 7 s on 4 vCPUs (Intel Xeon).", "The learned potential PET-OMat, screening and relaxations of candidate slabs, 3 runs (at most 112 atoms): from 55 s (1 face) to 3.7 min (11 faces) on 16 vCPUs (AMD EPYC), summing to 5.8 min.", "Our DFT code, r²SCAN relaxation in a fixed cell, 6 runs (cell with vacuum): from 54 s (20 atoms, 50 k-points, 6 steps) to 4.4 min (60 atoms, 20 k-points, 5 steps) on 16 vCPUs (Intel Xeon), summing to 11 min.", "Our DFT code, r²SCAN single point, 9 runs: from 22 s (10 atoms, 1,080 k-points) to 8.8 min (60 atoms, 45 k-points, cell with vacuum) on 16 vCPUs (Intel Xeon), summing to 22 min.", "Our DFT code, r²SCAN single point, 2 runs (10 atoms): 63 s (1,200 k-points) and 3.0 min (1,170 k-points) on 4 vCPUs.", "Together these used 11 vCPU-hours.", "These runs were for 6 cuts of its faces together."]}}